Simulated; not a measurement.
{"formula": "TmCd", "space_group": "Pm-3m", "property": "the elastic constants, and the bulk, shear and Young's moduli", "method": {"name": "small strains, starting from the crystal as relaxed in SCAN", "program": "VASP 6.6.1", "run_in": "SCAN", "as_run": ["VASP strained the relaxed crystal, in SCAN."], "in_general": "The cell is strained slightly along each independent direction, its atoms are relaxed, and the elastic constants are read from the stresses, in the ground state's own method and magnetic order. The moduli are Hill's means for a dense polycrystal at 0 K. They say how a perfect crystal gives at first, and nothing of when it yields or breaks. Our DFT code, VASP or ABINIT gives the forces and stresses, and our own scripts fit the constants to them. Outside our DFT code they also relax the atoms, and they correct VASP's stress for its cutoff.", "caveats": ["Our PAW files hold the 4f electrons of Tm in the core, as those of a trivalent ion, so its 4f moments and levels are left out unless a method treats that shell by name."]}, "notes": ["VASP strained the relaxed crystal, in SCAN."], "caution": "Some of these results are doubtful; see the notes after them.", "structure": {"cell": {"a": 3.643}, "sites": [["Tm", "1a", 0, 0, 0], ["Cd", "1b", 0.5, 0.5, 0.5]], "relaxed_in": "SCAN", "starting_structure": "a measured one from the Crystallography Open Database"}, "values": {"bulk_modulus_in_GPa": 69, "shear_modulus_in_GPa": 33, "Young's_modulus_in_GPa": 85}, "notes_on_the_results": {"notes": ["Elastic constants in GPa (atoms relaxed under strains of about 2%): C₁₁ = 91.4, C₁₂ = 58.4, C₄₄ = 52.2.", "A polycrystal, by Hill's mean: bulk modulus 69.4 GPa, shear modulus 32.9 GPa, Young's modulus 85.3 GPa, Poisson's ratio 0.30. The crystal is so anisotropic that the mean is only a rough guide, since Reuss's and Voigt's bounds put the shear modulus between 28.0 and 37.9 GPa."]}, "run_times": {"this_calculation": ["The learned potential PET-OMat, finite-difference Hessian to precondition DFT's relaxation, 2 runs (2 atoms): 1 s each on 4 vCPUs (AMD EPYC).", "VASP, SCAN relaxation in a fixed cell for the elastic constants, 2 runs (2 atoms, 22×22×22 k-mesh, 1 step): 4.3 to 4.4 min each on 16 vCPUs (AMD EPYC).", "Together these used 2.3 vCPU-hours."]}}